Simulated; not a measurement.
{"material": "amorphous Al₀.₆Mg₀.₄O₀.₉₅N₀.₂₄ on GaN", "family": "amorphous insulators on GaN and silicon carbide", "design": {"channel": "GaN", "host": "Al", "guest": "Mg", "share": 0.4, "nitrogen": 0.2}, "what": "one periodic stack of amorphous Al₀.₆Mg₀.₄O₀.₉₅N₀.₂₄ and GaN(0001), with two interfaces", "formula": "Al39Ga120Mg26H18N137O68", "method": "Quenched from the melt with the learned potential PET-MAD, and partly relaxed in r²SCAN with the channel's inner planes held. The barriers use this stack's line-up, HSE06 edges for the channel, and dielectric-dependent PBE0 edges for the vibrating glass. The channel is two mirrored halves, whose backs are capped with hydrogen and face each other across a gap.", "check_against_measurements": {"summary": "Barriers for holes were compared with 18 photoemission values from three groups, mostly of simple oxides on GaN. A change of insulator within one group's values was 0.63 eV off, against 1.03 eV for predicting no change, but among the metal oxides alone it was hardly better than predicting no change. Barriers for electrons failed the same check (1.6 eV off, no better than no change), and oxynitrides, the interface's own dipole and the other properties are unchecked.", "properties": {"barrier for holes": {"bar": "missed, with an error in a change of 0.63 eV, where 0.5 was allowed and predicting no change gives 1.03", "least_change_taken_as_resolved": "0.65 eV"}}, "failed": {"barrier for electrons": "an error in a change of 1.63 eV, against a bar of 0.50 and 1.60 for predicting no change"}}, "known_limit": "Against 12 measured cases on GaN and SiC, ten of this method's conduction edges were within about 0.8 eV, as often high as low. MgO's was about 3 eV too low, and that of an oxide of Al and Ti 1.5 eV too high. So a change in the barrier for electrons between insulators was no better than predicting none.", "caveats": ["By our own rule, a cell is partly crystallised if its cations' strongest Bragg peak is over half a perfect crystal's. Glassy ones have 0.15 to 0.4 of it, and some lie between.", "The hybrid's gaps of these glasses can miss those of real films by about 2 eV either way. Silica's is 9.9 eV against a measured 8.9 (Afanas'ev and Stesmans, 2000), and MgO's barriers on GaN are 2.3 eV for holes and 0.1 for electrons, against a measured 1.2 and 2.8 (Supardan and colleagues, 2019)."], "against_photoemission": "This very pair wasn't compared. In the check's Al₂O₃ on GaN, the insulator's conduction edge over the channel's valence edge is 0.13 eV above the median of 3 series of measurements (whose values span 0.8 eV), and the barrier for holes is within 0.1 eV of the median of 2 series of measurements (whose values span 0.8 eV). In the check's Al₀.₆₄Ti₀.₃₆O₁.₆₈ on GaN, the insulator's conduction edge over the channel's valence edge is 1.55 eV above one group's measured value, and the barrier for holes is 0.66 eV above one group's measured value. Nitrogen moves the valence edge, and this design may miss by another amount.", "quench_ps": 13.8, "partly_crystallised": false, "strongest_bragg_peak_of_the_cations": 0.282, "barriers_ev": {"electrons": 1.316, "holes": 0.817}, "r2scan_gap_at_one_k_point_ev": 1.715, "largest_force_left_ev_angstrom": 0.087, "structure_from_learned_potential": {"lattice_angstrom": [[9.567, 5.524, 0.0], [-9.567, 5.524, 0.0], [0.0, 0.0, 47.655]], "sites_fractional": [["Ga", 0.9995, 0.5048, 0.5873], ["Ga", 0.1607, 0.8384, 0.5908], ["Ga", 0.0026, 0.0097, 0.5856], ["Ga", 0.1738, 0.3444, 0.5896], ["Ga", 0.3322, 0.6752, 0.5867], ["Ga", 0.3341, 0.1652, 0.5888], ["Ga", 0.5044, 0.5127, 0.5877], ["Ga", 0.6624, 0.8399, 0.588], ["Ga", 0.5061, 0.0081, 0.5894], ["Ga", 0.6701, 0.3403, 0.5913], ["Ga", 0.8322, 0.6742, 0.5848], ["Ga", 0.8371, 0.1706, 0.5896], ["N", 0.1637, 0.6734, 0.5752], ["N", 0.3338, 0.9991, 0.5759], ["N", 0.1728, 0.1762, 0.5755], ["N", 0.3375, 0.5098, 0.5747], ["N", 0.4993, 0.8408, 0.5742], ["N", 0.5008, 0.3394, 0.5769], ["N", 0.6675, 0.6761, 0.5739], ["N", 0.8313, 0.0041, 0.5749], ["N", 0.6717, 0.1755, 0.5762], ["N", 0.8323, 0.5055, 0.5748], ["N", 0.9999, 0.8403, 0.574], ["N", 0.0022, 0.3375, 0.5757], ["Ga", 0.1662, 0.6679, 0.5342], ["Ga", 0.3334, 0.9991, 0.5348], ["Ga", 0.1687, 0.1689, 0.5342], ["Ga", 0.3337, 0.5009, 0.534], ["Ga", 0.5, 0.8346, 0.5338], ["Ga", 0.5006, 0.334, 0.5351], ["Ga", 0.6662, 0.6677, 0.5333], ["Ga", 0.8324, 0.0004, 0.5339], ["Ga", 0.6674, 0.1679, 0.5349], ["Ga", 0.8325, 0.4994, 0.534], ["Ga", 0.0012, 0.8343, 0.5335], ["Ga", 0.0003, 0.3334, 0.5345], ["N", 0.0, 0.5, 0.5208], ["N", 0.1667, 0.8333, 0.5208], ["N", 0.0, 0.0, 0.5208], ["N", 0.1667, 0.3333, 0.5208], ["N", 0.3333, 0.6667, 0.5208], ["N", 0.3333, 0.1667, 0.5208], ["N", 0.5, 0.5, 0.5208], ["N", 0.6667, 0.8333, 0.5208], ["N", 0.5, 0.0, 0.5208], ["N", 0.6667, 0.3333, 0.5208], ["N", 0.8333, 0.6667, 0.5208], ["N", 0.8333, 0.1667, 0.5208], ["Ga", 0.0, 0.5, 0.4798], ["Ga", 0.1667, 0.8333, 0.4798], ["Ga", 0.0, 0.0, 0.4798], ["Ga", 0.1667, 0.3333, 0.4798], ["Ga", 0.3333, 0.6667, 0.4798], ["Ga", 0.3333, 0.1667, 0.4798], ["Ga", 0.5, 0.5, 0.4798], ["Ga", 0.6667, 0.8333, 0.4798], ["Ga", 0.5, 0.0, 0.4798], ["Ga", 0.6667, 0.3333, 0.4798], ["Ga", 0.8333, 0.6667, 0.4798], ["Ga", 0.8333, 0.1667, 0.4798], ["N", 0.1667, 0.6667, 0.4663], ["N", 0.3333, 1.0, 0.4663], ["N", 0.1667, 0.1667, 0.4663], ["N", 0.3333, 0.5, 0.4663], ["N", 0.5, 0.8333, 0.4663], ["N", 0.5, 0.3333, 0.4663], ["N", 0.6667, 0.6667, 0.4663], ["N", 0.8333, 1.0, 0.4663], ["N", 0.6667, 0.1667, 0.4663], ["N", 0.8333, 0.5, 0.4663], ["N", 0.0, 0.8333, 0.4663], ["N", 1.0, 0.3333, 0.4663], ["Ga", 0.1667, 0.6667, 0.4253], ["Ga", 0.3333, 1.0, 0.4253], ["Ga", 0.1667, 0.1667, 0.4253], ["Ga", 0.3333, 0.5, 0.4253], ["Ga", 0.5, 0.8333, 0.4253], ["Ga", 0.5, 0.3333, 0.4253], ["Ga", 0.6667, 0.6667, 0.4253], ["Ga", 0.8333, 1.0, 0.4253], ["Ga", 0.6667, 0.1667, 0.4253], ["Ga", 0.8333, 0.5, 0.4253], ["Ga", 0.0, 0.8333, 0.4253], ["Ga", 1.0, 0.3333, 0.4253], ["N", 0.0, 0.5, 0.4118], ["N", 0.1667, 0.8333, 0.4118], ["N", 0.0, 0.0, 0.4118], ["N", 0.1667, 0.3333, 0.4118], ["N", 0.3333, 0.6667, 0.4118], ["N", 0.3333, 0.1667, 0.4118], ["N", 0.5, 0.5, 0.4118], ["N", 0.6667, 0.8333, 0.4118], ["N", 0.5, 0.0, 0.4118], ["N", 0.6667, 0.3333, 0.4118], ["N", 0.8333, 0.6667, 0.4118], ["N", 0.8333, 0.1667, 0.4118], ["Ga", 0.0, 0.5, 0.3708], ["Ga", 0.1667, 0.8333, 0.3708], ["Ga", 0.0, 0.0, 0.3708], ["Ga", 0.1667, 0.3333, 0.3708], ["Ga", 0.3333, 0.6667, 0.3708], ["Ga", 0.3333, 0.1667, 0.3708], ["Ga", 0.5, 0.5, 0.3708], ["Ga", 0.6667, 0.8333, 0.3708], ["Ga", 0.5, 0.0, 0.3708], ["Ga", 0.6667, 0.3333, 0.3708], ["Ga", 0.8333, 0.6667, 0.3708], ["Ga", 0.8333, 0.1667, 0.3708], ["N", 0.1667, 0.6667, 0.3573], ["N", 0.3333, 1.0, 0.3573], ["N", 0.1667, 0.1667, 0.3573], ["N", 0.3333, 0.5, 0.3573], ["N", 0.5, 0.8333, 0.3573], ["N", 0.5, 0.3333, 0.3573], ["N", 0.6667, 0.6667, 0.3573], ["N", 0.8333, 1.0, 0.3573], ["N", 0.6667, 0.1667, 0.3573], ["N", 0.8333, 0.5, 0.3573], ["N", 0.0, 0.8333, 0.3573], ["N", 1.0, 0.3333, 0.3573], ["H", 0.3333, 1.0, 0.3359], ["H", 0.1667, 0.1667, 0.3359], ["H", 0.3333, 0.5, 0.3359], ["H", 0.5, 0.8333, 0.3359], ["H", 0.6667, 0.6667, 0.3359], ["H", 0.6667, 0.1667, 0.3359], ["H", 0.8333, 0.5, 0.3359], ["H", 0.0, 0.8333, 0.3359], ["H", 1.0, 0.3333, 0.3359], ["Ga", 0.9957, 0.4897, 0.0008], ["Ga", 0.1677, 0.8255, 0.9989], ["Ga", 0.0013, 0.0043, 0.9984], ["Ga", 0.1739, 0.3349, 0.0016], ["Ga", 0.3391, 0.6627, 0.9996], ["Ga", 0.3339, 0.1608, 0.0008], ["Ga", 0.5101, 0.4997, 0.0022], ["Ga", 0.6694, 0.8336, 0.003], ["Ga", 0.5012, 0.9939, 0.9971], ["Ga", 0.6638, 0.3257, 0.9993], ["Ga", 0.839, 0.6657, 0.9992], ["Ga", 0.835, 0.1631, 0.0011], ["N", 0.1659, 0.6579, 0.0121], ["N", 0.3349, 0.9925, 0.0123], ["N", 0.1678, 0.1652, 0.0138], ["N", 0.342, 0.5002, 0.0143], ["N", 0.4989, 0.8311, 0.0141], ["N", 0.5013, 0.3287, 0.0138], ["N", 0.6747, 0.6674, 0.0141], ["N", 0.8379, 0.9992, 0.0145], ["N", 0.6643, 0.16, 0.0132], ["N", 0.8325, 0.495, 0.0131], ["N", 0.0044, 0.8358, 0.0117], ["N", 0.0035, 0.3301, 0.014], ["Ga", 0.1668, 0.6656, 0.054], ["Ga", 0.3342, 0.9987, 0.0538], ["Ga", 0.1665, 0.166, 0.0545], ["Ga", 0.3346, 0.5005, 0.055], ["Ga", 0.4993, 0.8338, 0.0546], ["Ga", 0.5003, 0.3324, 0.0547], ["Ga", 0.6681, 0.6668, 0.055], ["Ga", 0.8349, 0.0005, 0.055], ["Ga", 0.6655, 0.1652, 0.0541], ["Ga", 0.8329, 0.4991, 0.0543], ["Ga", 0.0007, 0.8343, 0.0536], ["Ga", 0.0004, 0.3329, 0.0549], ["N", 0.0, 0.5, 0.0679], ["N", 0.1667, 0.8333, 0.0679], ["N", 0.0, 0.0, 0.0679], ["N", 0.1667, 0.3333, 0.0679], ["N", 0.3333, 0.6667, 0.0679], ["N", 0.3333, 0.1667, 0.0679], ["N", 0.5, 0.5, 0.0679], ["N", 0.6667, 0.8333, 0.0679], ["N", 0.5, 0.0, 0.0679], ["N", 0.6667, 0.3333, 0.0679], ["N", 0.8333, 0.6667, 0.0679], ["N", 0.8333, 0.1667, 0.0679], ["Ga", 0.0, 0.5, 0.109], ["Ga", 0.1667, 0.8333, 0.109], ["Ga", 0.0, 0.0, 0.109], ["Ga", 0.1667, 0.3333, 0.109], ["Ga", 0.3333, 0.6667, 0.109], ["Ga", 0.3333, 0.1667, 0.109], ["Ga", 0.5, 0.5, 0.109], ["Ga", 0.6667, 0.8333, 0.109], ["Ga", 0.5, 0.0, 0.109], ["Ga", 0.6667, 0.3333, 0.109], ["Ga", 0.8333, 0.6667, 0.109], ["Ga", 0.8333, 0.1667, 0.109], ["N", 0.1667, 0.6667, 0.1224], ["N", 0.3333, 1.0, 0.1224], ["N", 0.1667, 0.1667, 0.1224], ["N", 0.3333, 0.5, 0.1224], ["N", 0.5, 0.8333, 0.1224], ["N", 0.5, 0.3333, 0.1224], ["N", 0.6667, 0.6667, 0.1224], ["N", 0.8333, 1.0, 0.1224], ["N", 0.6667, 0.1667, 0.1224], ["N", 0.8333, 0.5, 0.1224], ["N", 0.0, 0.8333, 0.1224], ["N", 1.0, 0.3333, 0.1224], ["Ga", 0.1667, 0.6667, 0.1635], ["Ga", 0.3333, 1.0, 0.1635], ["Ga", 0.1667, 0.1667, 0.1635], ["Ga", 0.3333, 0.5, 0.1635], ["Ga", 0.5, 0.8333, 0.1635], ["Ga", 0.5, 0.3333, 0.1635], ["Ga", 0.6667, 0.6667, 0.1635], ["Ga", 0.8333, 1.0, 0.1635], ["Ga", 0.6667, 0.1667, 0.1635], ["Ga", 0.8333, 0.5, 0.1635], ["Ga", 0.0, 0.8333, 0.1635], ["Ga", 1.0, 0.3333, 0.1635], ["N", 0.0, 0.5, 0.1769], ["N", 0.1667, 0.8333, 0.1769], ["N", 0.0, 0.0, 0.1769], ["N", 0.1667, 0.3333, 0.1769], ["N", 0.3333, 0.6667, 0.1769], ["N", 0.3333, 0.1667, 0.1769], ["N", 0.5, 0.5, 0.1769], ["N", 0.6667, 0.8333, 0.1769], ["N", 0.5, 0.0, 0.1769], ["N", 0.6667, 0.3333, 0.1769], ["N", 0.8333, 0.6667, 0.1769], ["N", 0.8333, 0.1667, 0.1769], ["Ga", 0.0, 0.5, 0.218], ["Ga", 0.1667, 0.8333, 0.218], ["Ga", 0.0, 0.0, 0.218], ["Ga", 0.1667, 0.3333, 0.218], ["Ga", 0.3333, 0.6667, 0.218], ["Ga", 0.3333, 0.1667, 0.218], ["Ga", 0.5, 0.5, 0.218], ["Ga", 0.6667, 0.8333, 0.218], ["Ga", 0.5, 0.0, 0.218], ["Ga", 0.6667, 0.3333, 0.218], ["Ga", 0.8333, 0.6667, 0.218], ["Ga", 0.8333, 0.1667, 0.218], ["N", 0.1667, 0.6667, 0.2314], ["N", 0.3333, 1.0, 0.2314], ["N", 0.1667, 0.1667, 0.2314], ["N", 0.3333, 0.5, 0.2314], ["N", 0.5, 0.8333, 0.2314], ["N", 0.5, 0.3333, 0.2314], ["N", 0.6667, 0.6667, 0.2314], ["N", 0.8333, 1.0, 0.2314], ["N", 0.6667, 0.1667, 0.2314], ["N", 0.8333, 0.5, 0.2314], ["N", 0.0, 0.8333, 0.2314], ["N", 1.0, 0.3333, 0.2314], ["H", 0.3333, 1.0, 0.2528], ["H", 0.1667, 0.1667, 0.2528], ["H", 0.3333, 0.5, 0.2528], ["H", 0.5, 0.8333, 0.2528], ["H", 0.6667, 0.6667, 0.2528], ["H", 0.6667, 0.1667, 0.2528], ["H", 0.8333, 0.5, 0.2528], ["H", 0.0, 0.8333, 0.2528], ["H", 1.0, 0.3333, 0.2528], ["N", 0.3349, 0.8154, 0.8851], ["N", 0.8457, 0.8751, 0.6646], ["O", 0.167, 0.9276, 0.8594], ["N", 0.1617, 0.1188, 0.8146], ["O", 0.441, 0.344, 0.9146], ["O", 0.6009, 0.7792, 0.8753], ["O", 0.1928, 0.3824, 0.627], ["O", 0.6676, 0.3143, 0.9607], ["Mg", 0.0022, 0.6371, 0.9396], ["O", 0.5264, 0.5395, 0.6272], ["Al", 0.5785, 0.1643, 0.8533], ["Al", 0.1637, 0.6442, 0.8878], ["O", 0.7496, 0.6004, 0.8471], ["Mg", 0.8403, 0.4394, 0.7617], ["Mg", 0.7073, 0.7126, 0.7523], ["Mg", 0.3234, 0.7974, 0.9399], ["O", 0.0801, 0.3155, 0.8231], ["O", 0.6394, 0.6265, 0.6796], ["Al", 0.8038, 0.548, 0.7041], ["Al", 0.9149, 0.0623, 0.6498], ["Al", 0.4023, 0.6191, 0.8007], ["N", 0.8278, 0.1564, 0.9617], ["Mg", 0.4618, 0.0934, 0.7575], ["O", 0.8899, 0.3014, 0.7839], ["O", 0.7022, 0.9866, 0.7762], ["O", 0.0103, 0.6724, 0.892], ["O", 0.9992, 0.0094, 0.6242], ["O", 0.5162, 0.0896, 0.8186], ["Al", 0.7752, 0.4867, 0.8253], ["N", 0.6683, 0.2187, 0.7543], ["O", 0.25, 0.5735, 0.7799], ["Al", 0.6475, 0.861, 0.8058], ["Al", 0.4699, 0.8394, 0.6439], ["Mg", 0.2465, 0.3972, 0.7338], ["Mg", 0.4924, 0.3851, 0.7901], ["Al", 0.6752, 0.7044, 0.6442], ["O", 0.1632, 0.5998, 0.9236], ["O", 0.5349, 0.5062, 0.9626], ["Mg", 0.5803, 0.2754, 0.917], ["Mg", 0.6983, 0.1879, 0.6464], ["N", 0.739, 0.3319, 0.8457], ["O", 0.5447, 0.0098, 0.6279], ["O", 0.8489, 0.6476, 0.9607], ["O", 0.0519, 0.2903, 0.919], ["O", 0.3843, 0.2097, 0.7711], ["O", 0.3292, 0.6931, 0.6255], ["Al", 0.1286, 0.4476, 0.9425], ["Al", 0.8297, 0.7824, 0.8422], ["O", 0.8803, 0.1329, 0.7314], ["O", 0.3774, 0.3679, 0.669], ["Al", 0.2018, 0.1305, 0.7762], ["N", 0.4722, 0.7986, 0.8241], ["N", 0.2335, 0.2917, 0.8682], ["Mg", 0.3564, 0.3352, 0.9493], ["Mg", 0.0368, 0.3725, 0.648], ["Mg", 0.2621, 0.0789, 0.7164], ["O", 0.7792, 0.2317, 0.6855], ["O", 0.8857, 0.8428, 0.8781], ["Mg", 0.0926, 0.3758, 0.7844], ["O", 0.8953, 0.4809, 0.7219], ["Al", 0.5074, 0.4599, 0.6949], ["Al", 0.0429, 0.8457, 0.8862], ["O", 0.7962, 0.9096, 0.8265], ["N", 0.8477, 0.712, 0.7244], ["O", 0.959, 0.5506, 0.8221], ["Al", 0.4951, 0.7014, 0.7061], ["O", 0.9872, 0.5134, 0.6265], ["N", 0.5675, 0.7136, 0.779], ["Mg", 0.2364, 0.7318, 0.7632], ["O", 0.9702, 0.8101, 0.8199], ["O", 0.0976, 0.4788, 0.8718], ["N", 0.4455, 0.1553, 0.8783], ["O", 0.8555, 0.1668, 0.6293], ["N", 0.6809, 0.3568, 0.6314], ["Mg", 0.9637, 0.1073, 0.8318], ["O", 0.4366, 0.5293, 0.7189], ["Al", 0.362, 0.2624, 0.8841], ["Al", 0.7911, 0.1576, 0.7596], ["Al", 0.7699, 0.1184, 0.8894], ["O", 0.1502, 0.2561, 0.7648], ["O", 0.671, 0.6864, 0.922], ["Al", 0.7342, 0.8264, 0.8989], ["O", 0.3591, 0.1498, 0.6272], ["O", 0.6656, 0.8125, 0.7212], ["O", 0.1504, 0.7342, 0.7228], ["Al", 0.9337, 0.2487, 0.7023], ["Mg", 0.3534, 0.5372, 0.6458], ["N", 0.1123, 0.9786, 0.7485], ["Al", 0.0265, 0.7869, 0.7411], ["O", 0.6243, 0.4046, 0.7045], ["Mg", 0.6347, 0.2297, 0.7127], ["N", 0.0265, 0.205, 0.6743], ["O", 0.3518, 0.6573, 0.9608], ["O", 0.6629, 0.843, 0.965], ["O", 0.3792, 0.4484, 0.8115], ["Mg", 0.8109, 0.5147, 0.8791], ["O", 0.2268, 0.2336, 0.7142], ["O", 0.323, 0.1579, 0.9628], ["O", 0.5074, 0.97, 0.9565], ["O", 0.4208, 0.7751, 0.7276], ["Mg", 0.1621, 0.6885, 0.6465], ["Al", 0.9436, 0.1199, 0.9386], ["Al", 0.6951, 0.5623, 0.94], ["O", 0.165, 0.8137, 0.9595], ["O", 0.8899, 0.6, 0.6721], ["Al", 0.0919, 0.3179, 0.8814], ["Al", 0.1526, 0.955, 0.8238], ["Al", 0.3098, 0.9709, 0.8834], ["O", 0.7442, 0.2333, 0.9121], ["O", 0.9211, 0.192, 0.8669], ["Al", 0.97, 0.8493, 0.641], ["N", 0.7849, 0.9995, 0.9153], ["Mg", 0.3429, 0.8683, 0.7046], ["Al", 0.547, 0.8484, 0.7559], ["Al", 0.6762, 0.99, 0.9481], ["O", 0.003, 0.6633, 0.769], ["O", 0.4654, 0.7221, 0.6712], ["O", 0.0794, 0.4042, 0.7215], ["O", 0.6924, 0.4392, 0.7923], ["O", 0.2014, 0.3663, 0.963], ["Mg", 0.5261, 0.6706, 0.948], ["Al", 0.2016, 0.2197, 0.6777], ["Mg", 0.0432, 0.1123, 0.7348], ["O", 0.2102, 0.0601, 0.6749], ["O", 0.6284, 0.819, 0.6266], ["N", 0.128, 0.8434, 0.6303], ["O", 0.1308, 0.5475, 0.6744], ["Al", 0.2759, 0.9941, 0.6486], ["O", 0.0159, 0.0329, 0.9583], ["O", 0.4277, 0.0638, 0.7165], ["O", 0.4313, 0.9045, 0.771], ["Al", 0.0421, 0.7095, 0.8047], ["O", 0.7407, 0.4743, 0.9157], ["Al", 0.806, 0.2985, 0.9465], ["Al", 0.4961, 0.8433, 0.8639], ["Al", 0.781, 0.7867, 0.6979], ["Mg", 0.1676, 0.992, 0.948], ["Mg", 0.9569, 0.3835, 0.84], ["Al", 0.0685, 0.5504, 0.7082], ["Mg", 0.6804, 0.242, 0.7988], ["Al", 0.4041, 0.9101, 0.8084], ["O", 0.1779, 0.9532, 0.9097], ["Mg", 0.4915, 0.3431, 0.6386], ["O", 0.976, 0.451, 0.959], ["N", 0.2204, 0.8519, 0.8057], ["O", 0.8219, 0.6806, 0.6258], ["O", 0.3442, 0.8859, 0.6637], ["Al", 0.2328, 0.302, 0.8296], ["O", 0.6185, 0.0357, 0.8674], ["Al", 0.8377, 0.5213, 0.6397]]}, "structure_after_r2scan": {"lattice_angstrom": [[9.567, 5.524, 0.0], [-9.567, 5.524, 0.0], [0.0, 0.0, 47.655]], "sites_fractional": [["Ga", 0.9963, 0.5023, 0.5876], ["Ga", 0.1569, 0.8356, 0.591], ["Ga", 0.9991, 0.007, 0.5861], ["Ga", 0.17, 0.3421, 0.5898], ["Ga", 0.3289, 0.6726, 0.587], ["Ga", 0.3311, 0.162, 0.5893], ["Ga", 0.5013, 0.5098, 0.588], ["Ga", 0.659, 0.8366, 0.5884], ["Ga", 0.5029, 0.0047, 0.5897], ["Ga", 0.6664, 0.3373, 0.5914], ["Ga", 0.8293, 0.6721, 0.5851], ["Ga", 0.8338, 0.1675, 0.5898], ["N", 0.1606, 0.6708, 0.5753], ["N", 0.331, 0.9966, 0.576], ["N", 0.1698, 0.1736, 0.5758], ["N", 0.3347, 0.5075, 0.5748], ["N", 0.4966, 0.838, 0.5743], ["N", 0.4972, 0.3364, 0.5769], ["N", 0.6644, 0.6733, 0.574], ["N", 0.8282, 0.0013, 0.575], ["N", 0.6686, 0.1723, 0.5763], ["N", 0.8295, 0.5036, 0.5748], ["N", 0.9968, 0.8383, 0.574], ["N", 0.9988, 0.3352, 0.5758], ["Ga", 0.1658, 0.6678, 0.5344], ["Ga", 0.3332, 0.9988, 0.535], ["Ga", 0.1683, 0.1687, 0.5346], ["Ga", 0.3335, 0.5008, 0.5342], ["Ga", 0.4998, 0.8344, 0.534], ["Ga", 0.5001, 0.3337, 0.5352], ["Ga", 0.666, 0.6677, 0.5335], ["Ga", 0.832, 0.0002, 0.5342], ["Ga", 0.6671, 0.1676, 0.5351], ["Ga", 0.8324, 0.4994, 0.5341], ["Ga", 0.0008, 0.8341, 0.5337], ["Ga", 0.9999, 0.3331, 0.5347], ["N", 0.0, 0.5, 0.5208], ["N", 0.1667, 0.8333, 0.5208], ["N", 0.0, 0.0, 0.5208], ["N", 0.1667, 0.3333, 0.5208], ["N", 0.3333, 0.6667, 0.5208], ["N", 0.3333, 0.1667, 0.5208], ["N", 0.5, 0.5, 0.5208], ["N", 0.6667, 0.8333, 0.5208], ["N", 0.5, 0.0, 0.5208], ["N", 0.6667, 0.3333, 0.5208], ["N", 0.8333, 0.6667, 0.5208], ["N", 0.8333, 0.1667, 0.5208], ["Ga", 0.0, 0.5, 0.4798], ["Ga", 0.1667, 0.8333, 0.4798], ["Ga", 0.0, 0.0, 0.4798], ["Ga", 0.1667, 0.3333, 0.4798], ["Ga", 0.3333, 0.6667, 0.4798], ["Ga", 0.3333, 0.1667, 0.4798], ["Ga", 0.5, 0.5, 0.4798], ["Ga", 0.6667, 0.8333, 0.4798], ["Ga", 0.5, 0.0, 0.4798], ["Ga", 0.6667, 0.3333, 0.4798], ["Ga", 0.8333, 0.6667, 0.4798], ["Ga", 0.8333, 0.1667, 0.4798], ["N", 0.1667, 0.6667, 0.4663], ["N", 0.3333, 1.0, 0.4663], ["N", 0.1667, 0.1667, 0.4663], ["N", 0.3333, 0.5, 0.4663], ["N", 0.5, 0.8333, 0.4663], ["N", 0.5, 0.3333, 0.4663], ["N", 0.6667, 0.6667, 0.4663], ["N", 0.8333, 1.0, 0.4663], ["N", 0.6667, 0.1667, 0.4663], ["N", 0.8333, 0.5, 0.4663], ["N", 0.0, 0.8333, 0.4663], ["N", 1.0, 0.3333, 0.4663], ["Ga", 0.1667, 0.6667, 0.4253], ["Ga", 0.3333, 1.0, 0.4253], ["Ga", 0.1667, 0.1667, 0.4253], ["Ga", 0.3333, 0.5, 0.4253], ["Ga", 0.5, 0.8333, 0.4253], ["Ga", 0.5, 0.3333, 0.4253], ["Ga", 0.6667, 0.6667, 0.4253], ["Ga", 0.8333, 1.0, 0.4253], ["Ga", 0.6667, 0.1667, 0.4253], ["Ga", 0.8333, 0.5, 0.4253], ["Ga", 0.0, 0.8333, 0.4253], ["Ga", 1.0, 0.3333, 0.4253], ["N", 0.0, 0.5, 0.4118], ["N", 0.1667, 0.8333, 0.4118], ["N", 0.0, 0.0, 0.4118], ["N", 0.1667, 0.3333, 0.4118], ["N", 0.3333, 0.6667, 0.4118], ["N", 0.3333, 0.1667, 0.4118], ["N", 0.5, 0.5, 0.4118], ["N", 0.6667, 0.8333, 0.4118], ["N", 0.5, 0.0, 0.4118], ["N", 0.6667, 0.3333, 0.4118], ["N", 0.8333, 0.6667, 0.4118], ["N", 0.8333, 0.1667, 0.4118], ["Ga", 0.0, 0.5, 0.3708], ["Ga", 0.1667, 0.8333, 0.3708], ["Ga", 0.0, 0.0, 0.3708], ["Ga", 0.1667, 0.3333, 0.3708], ["Ga", 0.3333, 0.6667, 0.3708], ["Ga", 0.3333, 0.1667, 0.3708], ["Ga", 0.5, 0.5, 0.3708], ["Ga", 0.6667, 0.8333, 0.3708], ["Ga", 0.5, 0.0, 0.3708], ["Ga", 0.6667, 0.3333, 0.3708], ["Ga", 0.8333, 0.6667, 0.3708], ["Ga", 0.8333, 0.1667, 0.3708], ["N", 0.1667, 0.6667, 0.3573], ["N", 0.3333, 1.0, 0.3573], ["N", 0.1667, 0.1667, 0.3573], ["N", 0.3333, 0.5, 0.3573], ["N", 0.5, 0.8333, 0.3573], ["N", 0.5, 0.3333, 0.3573], ["N", 0.6667, 0.6667, 0.3573], ["N", 0.8333, 1.0, 0.3573], ["N", 0.6667, 0.1667, 0.3573], ["N", 0.8333, 0.5, 0.3573], ["N", 0.0, 0.8333, 0.3573], ["N", 1.0, 0.3333, 0.3573], ["H", 0.3333, 1.0, 0.3359], ["H", 0.1667, 0.1667, 0.3359], ["H", 0.3333, 0.5, 0.3359], ["H", 0.5, 0.8333, 0.3359], ["H", 0.6667, 0.6667, 0.3359], ["H", 0.6667, 0.1667, 0.3359], ["H", 0.8333, 0.5, 0.3359], ["H", 0.0, 0.8333, 0.3359], ["H", 1.0, 0.3333, 0.3359], ["Ga", 0.995, 0.4888, 0.0006], ["Ga", 0.1678, 0.8246, 0.9989], ["Ga", 0.0009, 0.0037, 0.9984], ["Ga", 0.1735, 0.3348, 0.0015], ["Ga", 0.3397, 0.6626, 0.9994], ["Ga", 0.3337, 0.1602, 0.0007], ["Ga", 0.5097, 0.4989, 0.0022], ["Ga", 0.669, 0.8326, 0.0029], ["Ga", 0.5013, 0.9934, 0.9971], ["Ga", 0.6633, 0.3246, 0.9996], ["Ga", 0.8387, 0.6648, 0.9992], ["Ga", 0.8345, 0.1619, 0.001], ["N", 0.1658, 0.6568, 0.0121], ["N", 0.3351, 0.9921, 0.0123], ["N", 0.1678, 0.1651, 0.0138], ["N", 0.342, 0.4998, 0.0143], ["N", 0.4993, 0.8309, 0.0142], ["N", 0.5009, 0.328, 0.0139], ["N", 0.6745, 0.6666, 0.0141], ["N", 0.8376, 0.9982, 0.0146], ["N", 0.6644, 0.1593, 0.0134], ["N", 0.8325, 0.4943, 0.0132], ["N", 0.0045, 0.8353, 0.0118], ["N", 0.003, 0.3295, 0.014], ["Ga", 0.1668, 0.6654, 0.0539], ["Ga", 0.3344, 0.9986, 0.0537], ["Ga", 0.1664, 0.1661, 0.0544], ["Ga", 0.3346, 0.5006, 0.0548], ["Ga", 0.4992, 0.8338, 0.0545], ["Ga", 0.5002, 0.3323, 0.0547], ["Ga", 0.6681, 0.6668, 0.0548], ["Ga", 0.8348, 0.0003, 0.0549], ["Ga", 0.6653, 0.165, 0.0541], ["Ga", 0.8329, 0.4991, 0.0542], ["Ga", 0.0007, 0.8343, 0.0535], ["Ga", 0.0004, 0.3329, 0.0548], ["N", 0.0, 0.5, 0.0679], ["N", 0.1667, 0.8333, 0.0679], ["N", 0.0, 0.0, 0.0679], ["N", 0.1667, 0.3333, 0.0679], ["N", 0.3333, 0.6667, 0.0679], ["N", 0.3333, 0.1667, 0.0679], ["N", 0.5, 0.5, 0.0679], ["N", 0.6667, 0.8333, 0.0679], ["N", 0.5, 0.0, 0.0679], ["N", 0.6667, 0.3333, 0.0679], ["N", 0.8333, 0.6667, 0.0679], ["N", 0.8333, 0.1667, 0.0679], ["Ga", 0.0, 0.5, 0.109], ["Ga", 0.1667, 0.8333, 0.109], ["Ga", 0.0, 0.0, 0.109], ["Ga", 0.1667, 0.3333, 0.109], ["Ga", 0.3333, 0.6667, 0.109], ["Ga", 0.3333, 0.1667, 0.109], ["Ga", 0.5, 0.5, 0.109], ["Ga", 0.6667, 0.8333, 0.109], ["Ga", 0.5, 0.0, 0.109], ["Ga", 0.6667, 0.3333, 0.109], ["Ga", 0.8333, 0.6667, 0.109], ["Ga", 0.8333, 0.1667, 0.109], ["N", 0.1667, 0.6667, 0.1224], ["N", 0.3333, 1.0, 0.1224], ["N", 0.1667, 0.1667, 0.1224], ["N", 0.3333, 0.5, 0.1224], ["N", 0.5, 0.8333, 0.1224], ["N", 0.5, 0.3333, 0.1224], ["N", 0.6667, 0.6667, 0.1224], ["N", 0.8333, 1.0, 0.1224], ["N", 0.6667, 0.1667, 0.1224], ["N", 0.8333, 0.5, 0.1224], ["N", 0.0, 0.8333, 0.1224], ["N", 1.0, 0.3333, 0.1224], ["Ga", 0.1667, 0.6667, 0.1635], ["Ga", 0.3333, 1.0, 0.1635], ["Ga", 0.1667, 0.1667, 0.1635], ["Ga", 0.3333, 0.5, 0.1635], ["Ga", 0.5, 0.8333, 0.1635], ["Ga", 0.5, 0.3333, 0.1635], ["Ga", 0.6667, 0.6667, 0.1635], ["Ga", 0.8333, 1.0, 0.1635], ["Ga", 0.6667, 0.1667, 0.1635], ["Ga", 0.8333, 0.5, 0.1635], ["Ga", 0.0, 0.8333, 0.1635], ["Ga", 1.0, 0.3333, 0.1635], ["N", 0.0, 0.5, 0.1769], ["N", 0.1667, 0.8333, 0.1769], ["N", 0.0, 0.0, 0.1769], ["N", 0.1667, 0.3333, 0.1769], ["N", 0.3333, 0.6667, 0.1769], ["N", 0.3333, 0.1667, 0.1769], ["N", 0.5, 0.5, 0.1769], ["N", 0.6667, 0.8333, 0.1769], ["N", 0.5, 0.0, 0.1769], ["N", 0.6667, 0.3333, 0.1769], ["N", 0.8333, 0.6667, 0.1769], ["N", 0.8333, 0.1667, 0.1769], ["Ga", 0.0, 0.5, 0.218], ["Ga", 0.1667, 0.8333, 0.218], ["Ga", 0.0, 0.0, 0.218], ["Ga", 0.1667, 0.3333, 0.218], ["Ga", 0.3333, 0.6667, 0.218], ["Ga", 0.3333, 0.1667, 0.218], ["Ga", 0.5, 0.5, 0.218], ["Ga", 0.6667, 0.8333, 0.218], ["Ga", 0.5, 0.0, 0.218], ["Ga", 0.6667, 0.3333, 0.218], ["Ga", 0.8333, 0.6667, 0.218], ["Ga", 0.8333, 0.1667, 0.218], ["N", 0.1667, 0.6667, 0.2314], ["N", 0.3333, 1.0, 0.2314], ["N", 0.1667, 0.1667, 0.2314], ["N", 0.3333, 0.5, 0.2314], ["N", 0.5, 0.8333, 0.2314], ["N", 0.5, 0.3333, 0.2314], ["N", 0.6667, 0.6667, 0.2314], ["N", 0.8333, 1.0, 0.2314], ["N", 0.6667, 0.1667, 0.2314], ["N", 0.8333, 0.5, 0.2314], ["N", 0.0, 0.8333, 0.2314], ["N", 1.0, 0.3333, 0.2314], ["H", 0.3333, 1.0, 0.2528], ["H", 0.1667, 0.1667, 0.2528], ["H", 0.3333, 0.5, 0.2528], ["H", 0.5, 0.8333, 0.2528], ["H", 0.6667, 0.6667, 0.2528], ["H", 0.6667, 0.1667, 0.2528], ["H", 0.8333, 0.5, 0.2528], ["H", 0.0, 0.8333, 0.2528], ["H", 1.0, 0.3333, 0.2528], ["N", 0.3309, 0.809, 0.8863], ["N", 0.8374, 0.8681, 0.6651], ["O", 0.1652, 0.9213, 0.8595], ["N", 0.1536, 0.1094, 0.8153], ["O", 0.4402, 0.3426, 0.9147], ["O", 0.5954, 0.7724, 0.8764], ["O", 0.1865, 0.3813, 0.627], ["O", 0.6632, 0.3091, 0.9612], ["Mg", 0.9983, 0.6329, 0.9393], ["O", 0.5209, 0.5336, 0.6275], ["Al", 0.571, 0.156, 0.8541], ["Al", 0.1593, 0.6378, 0.8881], ["O", 0.7431, 0.5932, 0.8479], ["Mg", 0.8305, 0.4308, 0.7622], ["Mg", 0.6965, 0.7035, 0.7527], ["Mg", 0.321, 0.7937, 0.9394], ["O", 0.0733, 0.3072, 0.8239], ["O", 0.6293, 0.6198, 0.68], ["Al", 0.7939, 0.5398, 0.7045], ["Al", 0.9071, 0.0559, 0.6504], ["Al", 0.3937, 0.6104, 0.8013], ["N", 0.8251, 0.1525, 0.9618], ["Mg", 0.4521, 0.0846, 0.7579], ["O", 0.8797, 0.292, 0.7851], ["O", 0.6943, 0.9785, 0.7769], ["O", 0.0071, 0.6678, 0.8924], ["O", 0.9912, 0.0035, 0.6245], ["O", 0.5059, 0.0801, 0.8197], ["Al", 0.7657, 0.4779, 0.826], ["N", 0.6588, 0.211, 0.7548], ["O", 0.2414, 0.5655, 0.7807], ["Al", 0.639, 0.8525, 0.8063], ["Al", 0.4626, 0.8343, 0.6444], ["Mg", 0.2375, 0.39, 0.7347], ["Mg", 0.4823, 0.376, 0.7901], ["Al", 0.669, 0.6995, 0.6448], ["O", 0.1587, 0.5934, 0.924], ["O", 0.5341, 0.5035, 0.9628], ["Mg", 0.5759, 0.2691, 0.917], ["Mg", 0.6916, 0.182, 0.6467], ["N", 0.7301, 0.3238, 0.8465], ["O", 0.538, 0.0041, 0.6281], ["O", 0.8468, 0.6438, 0.9611], ["O", 0.0465, 0.2836, 0.9191], ["O", 0.3739, 0.2003, 0.7713], ["O", 0.3233, 0.6892, 0.6256], ["Al", 0.1203, 0.4393, 0.9422], ["Al", 0.8227, 0.7744, 0.8426], ["O", 0.8705, 0.1263, 0.732], ["O", 0.3683, 0.362, 0.6693], ["Al", 0.1913, 0.1212, 0.7768], ["N", 0.464, 0.7894, 0.8249], ["N", 0.2268, 0.2834, 0.8688], ["Mg", 0.3543, 0.3336, 0.9492], ["Mg", 0.0302, 0.3671, 0.6487], ["Mg", 0.2508, 0.0705, 0.717], ["O", 0.7681, 0.2211, 0.686], ["O", 0.8825, 0.8385, 0.8782], ["Mg", 0.0834, 0.3672, 0.7853], ["O", 0.8855, 0.4729, 0.7221], ["Al", 0.4976, 0.4535, 0.6954], ["Al", 0.0395, 0.8407, 0.8859], ["O", 0.7874, 0.9002, 0.827], ["N", 0.8368, 0.7026, 0.7248], ["O", 0.949, 0.5419, 0.8228], ["Al", 0.4866, 0.6958, 0.7065], ["O", 0.9818, 0.5102, 0.6266], ["N", 0.5578, 0.7054, 0.7795], ["Mg", 0.2276, 0.7256, 0.7645], ["O", 0.9635, 0.8024, 0.8206], ["O", 0.0898, 0.4716, 0.8722], ["N", 0.4402, 0.1491, 0.8795], ["O", 0.8492, 0.1615, 0.6294], ["N", 0.6759, 0.3517, 0.6313], ["Mg", 0.9577, 0.0969, 0.8319], ["O", 0.4276, 0.5232, 0.7193], ["Al", 0.3568, 0.2568, 0.8847], ["Al", 0.7811, 0.1496, 0.7604], ["Al", 0.7637, 0.1108, 0.8896], ["O", 0.1405, 0.2473, 0.7655], ["O", 0.6714, 0.6813, 0.922], ["Al", 0.7319, 0.8212, 0.899], ["O", 0.3541, 0.1455, 0.6276], ["O", 0.6567, 0.8053, 0.7216], ["O", 0.1408, 0.7263, 0.7236], ["Al", 0.9236, 0.2411, 0.7028], ["Mg", 0.3486, 0.5323, 0.6462], ["N", 0.1007, 0.9699, 0.749], ["Al", 0.0149, 0.778, 0.7418], ["O", 0.6138, 0.3965, 0.7045], ["Mg", 0.6244, 0.2207, 0.7133], ["N", 0.0177, 0.199, 0.6748], ["O", 0.3549, 0.6592, 0.9609], ["O", 0.6617, 0.8403, 0.965], ["O", 0.3715, 0.4399, 0.8121], ["Mg", 0.8084, 0.508, 0.8794], ["O", 0.218, 0.2272, 0.7147], ["O", 0.3205, 0.1559, 0.9628], ["O", 0.5058, 0.9679, 0.9569], ["O", 0.413, 0.7693, 0.7281], ["Mg", 0.1563, 0.6836, 0.647], ["Al", 0.9394, 0.1144, 0.9385], ["Al", 0.6936, 0.5568, 0.9401], ["O", 0.163, 0.8103, 0.9597], ["O", 0.8786, 0.5934, 0.6724], ["Al", 0.0855, 0.3108, 0.8812], ["Al", 0.1465, 0.9459, 0.8239], ["Al", 0.3056, 0.9645, 0.884], ["O", 0.7374, 0.2243, 0.9125], ["O", 0.9142, 0.1844, 0.8672], ["Al", 0.9634, 0.8444, 0.6416], ["N", 0.7814, 0.9935, 0.9156], ["Mg", 0.3335, 0.861, 0.7053], ["Al", 0.5388, 0.8408, 0.7565], ["Al", 0.6733, 0.9864, 0.948], ["O", 0.9898, 0.6536, 0.7696], ["O", 0.4576, 0.717, 0.6715], ["O", 0.0701, 0.3964, 0.7219], ["O", 0.6815, 0.4306, 0.7931], ["O", 0.2003, 0.3668, 0.9631], ["Mg", 0.5259, 0.6681, 0.9474], ["Al", 0.1924, 0.2135, 0.6784], ["Mg", 0.0324, 0.1044, 0.7356], ["O", 0.2003, 0.0534, 0.6752], ["O", 0.6209, 0.8121, 0.6268], ["N", 0.1216, 0.8389, 0.6304], ["O", 0.1197, 0.5418, 0.675], ["Al", 0.2688, 0.9893, 0.6491], ["O", 0.0139, 0.0305, 0.9586], ["O", 0.417, 0.056, 0.717], ["O", 0.4241, 0.897, 0.7717], ["Al", 0.0322, 0.7, 0.8052], ["O", 0.7429, 0.4684, 0.9166], ["Al", 0.8006, 0.2934, 0.9465], ["Al", 0.4904, 0.8354, 0.8645], ["Al", 0.7719, 0.7794, 0.6984], ["Mg", 0.1652, 0.9885, 0.948], ["Mg", 0.9465, 0.3731, 0.8401], ["Al", 0.0597, 0.5432, 0.7091], ["Mg", 0.6692, 0.2331, 0.7994], ["Al", 0.396, 0.901, 0.8091], ["O", 0.172, 0.9479, 0.9098], ["Mg", 0.4869, 0.3383, 0.6395], ["O", 0.9707, 0.4458, 0.9593], ["N", 0.2117, 0.8408, 0.8058], ["O", 0.8163, 0.6764, 0.6258], ["O", 0.3367, 0.8808, 0.6642], ["Al", 0.2256, 0.2932, 0.8301], ["O", 0.6117, 0.0277, 0.868], ["Al", 0.8318, 0.517, 0.6399]]}, "definitions": "The barrier for holes is the channel's valence edge less the insulator's, and that for electrons is the insulator's conduction edge less the channel's. By our own rule, the glass's valence edge passes over one filled level for every 20 anions, which in oxides usually puts it 0.2 to 0.7 eV under the highest, and with nitrogen can put it further. Its conduction edge passes over up to as many empty levels that are spread over fewer than ten atoms.", "run_times": ["r²SCAN and HSE06 on the channel's crystal (4 atoms): 11 s on 16 vCPUs (Intel Xeon).", "melt, quench and vibrations of the glass with PET-MAD, 6 runs (131 atoms): 2,327 to 3,266 s each on 4 vCPUs (AMD EPYC).", "r²SCAN relaxation of the glass in the DFT code, 6 runs (131 atoms): 96 to 586 s each on 16 vCPUs (AMD EPYC, Intel Xeon).", "levels of the glass in the DFT code, once with HSE06 and twice with dielectric-dependent PBE0, 6 runs (131 atoms): 287 to 531 s each on 16 vCPUs (AMD EPYC, Intel Xeon).", "melt and quench of the insulator on the channel with PET-MAD, 10 runs (318 atoms): 1,454 to 3,241 s each on 16 vCPUs (AMD EPYC, Intel Xeon).", "r²SCAN relaxation of the stack in the DFT code, 10 runs (408 atoms): 329 to 1,126 s each on 16 vCPUs (AMD EPYC, Intel Xeon)."]}